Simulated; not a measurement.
{"formula": "Ti2GeO6", "space_group": "Ibam", "property": "phonon spectrum", "method": {"name": "harmonic phonons by finite displacements in r²SCAN", "program": "Our DFT code for the forces and phonopy 4.13 for the interpolation, with our own scripts for the force constants and sums", "known_error": "In our tests of r²SCAN, 11 of 136 crystals with a measured structure had an imaginary mode, and in 7 crystals whose lowest mode was at 20i to 73i cm⁻¹, VASP's lay within 9 cm⁻¹ of it."}, "notes": ["The force constants are from frozen waves at 5 distinct wavevectors, on a superlattice that is at least 10 Å across.", "The LO–TO splitting is from Born charges and ε∞ found by perturbation theory in our DFT code with r²SCAN.", "The optical frequencies at Γ are without the shift of the longitudinal modes.", "The zone's boundary is listed only where a wave doubles the cell.", "The dispersion's lines are in the reciprocal axes of the conventional cell, and run from Γ up to the wave that doubles the primitive cell. A point with * is interpolated, which is least sure for the lowest branches, and can make a real mode imaginary. At ζ = 0 the longitudinal modes have their shift for that direction.", "A negative frequency is an imaginary one.", "Wavevectors q are in the reciprocal axes of the conventional cell.", "The remaining notes are on the crystal's structure and ground state.", "In a wide-gap oxide of Ti, V, Nb, Ta, Mo or W, the gap in r²SCAN is typically 0 to 15% below the measured edge of absorption, by our tests."], "caution": "Some of these results are doubtful; see the notes after them.", "values": {"has_imaginary_modes": true, "most_imaginary_frequency_cm-1": -45, "most_imaginary_at": "Γ", "highest_frequency_cm-1": 1034, "optical_frequencies_at_gamma_cm-1": [-45, 28, 66, 74, 84, 119, 137, 153, 169, 173, 177, 186, 195, 196, 205, 238, 241, 243, 263, 267, 270, 281, 284, 290, 308, 315, 336, 371, 405, 425, 432, 432, 500, 503, 519, 532, 547, 589, 596, 652, 652, 754, 759, 825, 829, 836, 967, 971, 986, 1018, 1023], "highest_longitudinal_frequency_at_gamma_cm-1": 1033, "frequencies_at_zone_boundary_cm-1": {"q = (0, 0, 1)": [-19, 29, 50, 62, 75, 77, 78, 92, 110, 110, 143, 148, 159, 165, 167, 192, 199, 202, 221, 236, 249, 257, 285, 287, 296, 303, 333, 337, 338, 348, 359, 381, 397, 441, 469, 493, 498, 505, 538, 540, 588, 597, 652, 652, 753, 828, 830, 832, 932, 968, 996, 1009, 1016, 1034], "q = (1/2, 1/2, 0)": [-12, 29, 34, 36, 59, 71, 87, 104, 112, 121, 131, 156, 166, 168, 178, 196, 211, 218, 234, 235, 245, 247, 252, 253, 268, 292, 298, 303, 307, 323, 349, 396, 405, 428, 455, 500, 502, 531, 577, 581, 585, 590, 729, 737, 740, 827, 829, 836, 851, 980, 981, 994, 1014, 1020], "q = (1/2, 0, 1/2)": [26, 26, 39, 39, 72, 72, 87, 87, 119, 119, 151, 151, 163, 163, 178, 178, 220, 220, 232, 232, 238, 238, 268, 268, 278, 278, 301, 301, 315, 315, 360, 360, 428, 428, 474, 474, 519, 519, 578, 578, 589, 589, 738, 738, 755, 755, 833, 833, 938, 938, 988, 988, 1019, 1019], "q = (0, 1/2, 1/2)": [38, 38, 49, 49, 53, 53, 88, 88, 108, 108, 155, 155, 167, 167, 179, 179, 205, 205, 237, 237, 257, 257, 271, 271, 301, 301, 312, 312, 342, 342, 375, 375, 416, 416, 478, 478, 512, 512, 538, 538, 593, 593, 652, 652, 772, 772, 832, 832, 962, 962, 999, 999, 1024, 1024]}, "dispersion_cm-1": {"(ζ, 0, 0)": {"ζ = 0": [-45, 0, 0, 0, 28, 66, 74, 84, 119, 137, 153, 169, 173, 177, 187, 195, 196, 205, 239, 241, 243, 263, 267, 270, 281, 284, 290, 308, 315, 336, 371, 418, 425, 432, 432, 500, 503, 519, 532, 547, 589, 596, 652, 754, 759, 825, 829, 836, 836, 967, 971, 1018, 1023, 1033], "ζ = 1/2*": [-32, 16, 26, 35, 60, 67, 87, 98, 111, 127, 135, 153, 168, 179, 181, 203, 206, 210, 226, 226, 242, 242, 253, 268, 277, 293, 296, 300, 305, 324, 348, 397, 407, 428, 451, 495, 509, 530, 577, 579, 589, 589, 729, 740, 742, 827, 829, 835, 846, 980, 983, 993, 1015, 1021], "ζ = 1": [-19, 29, 50, 62, 75, 77, 78, 92, 110, 110, 143, 148, 159, 165, 167, 192, 199, 202, 221, 236, 249, 257, 285, 287, 296, 303, 333, 337, 338, 348, 359, 381, 397, 441, 469, 493, 498, 505, 538, 540, 588, 597, 652, 652, 753, 828, 830, 832, 932, 968, 996, 1009, 1016, 1034]}, "(0, ζ, 0)": {"ζ = 0": [-45, 0, 0, 0, 28, 66, 74, 84, 119, 137, 153, 169, 177, 177, 186, 195, 196, 205, 238, 241, 243, 263, 267, 270, 284, 290, 307, 315, 319, 336, 371, 405, 425, 432, 436, 500, 503, 519, 532, 547, 591, 596, 652, 652, 754, 825, 829, 836, 933, 971, 986, 1009, 1018, 1023], "ζ = 1/2*": [-33, 23, 28, 53, 55, 61, 76, 96, 120, 126, 130, 165, 172, 173, 180, 189, 197, 202, 221, 236, 251, 254, 272, 289, 292, 302, 308, 321, 331, 348, 365, 391, 417, 436, 448, 497, 503, 519, 530, 544, 592, 594, 652, 652, 753, 826, 831, 835, 932, 968, 993, 1008, 1018, 1027], "ζ = 1": [-19, 29, 50, 62, 75, 77, 78, 92, 110, 110, 143, 148, 159, 165, 167, 192, 199, 202, 221, 236, 249, 257, 285, 287, 296, 303, 333, 337, 338, 348, 359, 381, 397, 441, 469, 493, 498, 505, 538, 540, 588, 597, 652, 652, 753, 828, 830, 832, 932, 968, 996, 1009, 1016, 1034]}, "(0, 0, ζ)": {"ζ = 0": [-45, 0, 0, 0, 28, 66, 74, 84, 119, 137, 153, 169, 173, 177, 186, 195, 196, 205, 238, 243, 246, 267, 270, 281, 284, 290, 306, 308, 315, 336, 371, 405, 425, 432, 432, 503, 506, 519, 532, 547, 589, 596, 652, 652, 754, 759, 829, 836, 967, 971, 986, 1017, 1018, 1023], "ζ = 1/2*": [30, 34, 46, 48, 57, 73, 80, 82, 103, 105, 162, 163, 166, 172, 176, 188, 191, 198, 229, 249, 250, 260, 279, 282, 290, 304, 308, 324, 335, 337, 374, 378, 400, 438, 474, 484, 497, 520, 534, 542, 589, 597, 652, 652, 757, 783, 829, 833, 958, 970, 994, 1000, 1020, 1032], "ζ = 1": [-19, 29, 50, 62, 75, 77, 78, 92, 110, 110, 143, 148, 159, 165, 167, 192, 199, 202, 221, 236, 249, 257, 285, 287, 296, 303, 333, 337, 338, 348, 359, 381, 397, 441, 469, 493, 498, 505, 538, 540, 588, 597, 652, 652, 753, 828, 830, 832, 932, 968, 996, 1009, 1016, 1034]}}, "density_of_states": {"bin_width_cm-1": 100, "percent_of_modes": [14, 16, 18, 11, 8, 10, 2, 5, 5, 6, 5], "percent_imaginary": 1.2}, "mean_frequency_cm-1": null, "zero_point_energy_meV_per_atom": null, "vibrational_entropy_J_per_K_mol_atoms": null, "isochoric_heat_capacity_J_per_K_mol_atoms": null}, "structure": {"cell": {"a": 5.346, "b": 11.778, "c": 9.852}, "sites": [["Ti", "8j", 0.2305, 0.335, 0], ["Ge", "4a", 0, 0, 0.25], ["O", "8j", 0.0996, 0.7023, 0], ["O", "16k", 0.1903, 0.0852, 0.3502]], "relaxed_in": "r²SCAN", "starting_structure": "a calculated one from the Alexandria database"}, "ground_state": {"method": "r²SCAN", "program": "our DFT code", "energy_above_hull_meV_per_atom": 119, "magnetic_order": "none"}, "notes_on_the_results": {"notes": ["There are imaginary modes at 3 of the 5 wavevectors that were calculated. The lowest calculated mode is 45i cm⁻¹ at Γ. It has 83% of its kinetic energy on O and 11% on Ti. O moves furthest. So the crystal would distort at 0 K, unless zero-point motion prevents it. Heat can make such a structure stable, which harmonic phonons can't show.", "The sums over the modes don't count as values, since they need every mode to be real. With every imaginary mode, which is 1.2% of all, taken as a real one of the same size, the sums over the zone give a mean frequency of 404 cm⁻¹, a zero-point energy of 75.1 meV per atom, and at 298 K an entropy of 22.0 and a heat capacity of 17.9 J/(K·mol of atoms). The lowest gap in the spectrum runs from 605 to 650 cm⁻¹.", "The remaining notes are on the crystal's structure and ground state.", "The crystal's relaxation began in space group C2/c with 18 atoms in the primitive cell, and ended within 0.03 Å of the higher symmetry of space group Ibam."]}, "run_times": {"this_property": ["Our DFT code, r²SCAN single point, 69 runs: from 11 s (18 atoms, 64 k-points) to 41 s (36 atoms, 32 k-points) on 16 vCPUs (AMD EPYC), summing to 28 min.", "Our DFT code, r²SCAN DFPT permittivity and Born charges with their ground state (18 atoms, 36 k-points, further k-points of its own for the field's response): 15 s on 16 vCPUs (AMD EPYC).", "phonopy, phonon spectrum and thermal properties from given force constants (18 atoms): 4 s on 4 vCPUs (AMD EPYC).", "phonopy, phonon density of states from given force constants (18 atoms): 3 s on 4 vCPUs (AMD EPYC).", "phonopy, phonon dispersion from given force constants (18 atoms): 2 s on 4 vCPUs (AMD EPYC).", "Together these used 7.6 vCPU-hours."]}}